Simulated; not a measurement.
{"property": "hyperfine couplings of a paramagnetic defect, as ESR and ENDOR would see them", "host": "α-quartz SiO₂", "formula": "SiO2", "defect": "Al on a site of Si next to S on a site of O", "symbol": "Al_Si–S_O", "charge": 2, "spin_S": "1/2", "method": "Every coupling is calculated by DFT, and not measured, in the plane-wave PAW program VASP 6.6.1 (a patched build), with the tensors as in Szász, Hornos, Marsman and Gali (Phys. Rev. B 88, 075202). Each is under its method's name: the screened hybrid HSE06; DD-PBE0, an unscreened hybrid with a share of 1/ε∞ = 0.417 of exact exchange (with ε∞ from r²SCAN in our DFT code); the meta-GGA r²SCAN; or the GGA PBEsol. With less exact exchange a trapped carrier tends to spread further. The cell has 144 sites, on r²SCAN's lattice from our DFT code, with the Γ point alone, a cutoff of 400 eV and the PAW files Al_GW, O, S_GW and Si_GW. The starting structure and the spin came from an earlier search over sites, shapes and spins, in r²SCAN and HSE06 in our DFT code. HSE06 relaxed it at that spin, aiming at forces under 0.05 eV/Å. Each method was then made self-consistent at that one structure and spin, from HSE06's orbitals. The contact term includes VASP's perturbative term for the core's polarisation at O, which VASP finds with a GGA's potential in every method. It leaves out the frozen core's polarisation at Al, S and Si. The calculation is scalar-relativistic, with no spin–orbit coupling, and so has no g shift and no orbital term. It has no vibrations either. Nuclear spins, moments and abundances are from EasySpin's table, after Stone (IAEA INDC(NDS)-0658 and 0650).", "lab_check": "For nuclei other than transition-metal guests' own, the method passed its check against 73 measured couplings of 45 centres: HSE06's median error in a coupling's size was 7%, with 65 within 30%. DD-PBE0's was 7%, r²SCAN's 10% and PBEsol's 19%. HSE06's median error in 16 measured quadrupole couplings' sizes was 8%, and 58 of 71 centres had the point group of their source's model. Signs weren't checked, and many of the measured values were read from abstracts or from others' tables. Another 8 measured centres have no finished calculation.", "known_error": "In tests in HSE06 on a few centres, the largest coupling of the atom with the most spin changed by up to 7% in a cell twice as large (5 centres, in SiC, AlN, Si₃N₄ and HfO₂), by up to 3% with a higher cutoff and finer grids (9 centres), and by under 1% when relaxed further (10). In the first two of those tests, weaker couplings changed by up to 11% and 6%. All of those were at the Γ point. For five more centres in smaller cells of InGaZnO₄, In₂O₃ and ZnO, three of them at a mean-value point, the higher cutoff and finer grids changed none by over 4%. In narrower gaps the spin reaches further, and the errors are larger: for Se⁺ in Si, in PBEsol, 512 sites on a mesh changed the nearest Si's coupling by about 20%, and a weaker one by over a factor of two. Each PAW file was tested on a few small radicals or free ions, against all-electron X2C in PySCF in the same functional, with the coupling's operator by our own code. Each isotope below has VASP's error in a for the worst test with s-like spin, and for the worst with pure p or d spin, whose a comes from polarisation alone, where there was such a test. Those errors are percentages of the all-electron HSE06 value, and a positive one lies on the side away from zero. With p or d spin, much of r²SCAN's and PBEsol's difference from HSE06 in a is this error in the core's treatment, so b and the atoms' spins compare the functionals more fairly. The field gradients weren't tested in that way. Quadrupole couplings of B, Zn, Ga, Ge and In may be somewhat off. Searching 61 defects again, with three times the random moves, found a lower state at 7 of their 183 stable charges (4%).", "definitions": "Couplings are for H = S·A·I, with the state's whole spin S, and include the sign of the isotope's magnetic moment. The isotropic part a is the contact term. The axial part b is half of the dipolar principal value of largest size, so an axial tensor has a + 2b along its axis and a − b across it. At g = 2, 28.0 MHz splits a line by 1 mT. Vzz is the electric field gradient's principal value of largest size, and η is |Vxx − Vyy|/|Vzz|. In the methods other than HSE06, b and Vzz are from the principal values whose axes lie nearest to HSE06's. An atom's spin is the net spin, in electrons, of all the space that is nearer to it than to any other atom, so a vacancy's is shared among its neighbours. The parts by angular momentum are those within its PAW sphere, which misses much of a diffuse orbital and can take in some of a neighbour's. Places are in Å from the defect's middle. They and the axes are in the Cartesian frame of the primitive cell below. A small v is a vacancy.", "notes": ["The quadrupole coupling of Al may be somewhat too small, through its PAW file."], "structure_in_HSE06": {"in_words": "One Al lies between the sites, with 4 O at 1.66 to 1.92 Å and 1 Si at 2.62 Å. One S lies 0.97 Å from a 2-fold site of O, with 1 O at 1.58 Å and 1 Si at 2.35 Å. A 4-fold site of Si is empty, 2.05 Å from the Al and 1.59 Å from the S. Those two atoms are 3.57 Å apart.", "atoms_as_element_x_y_z_spin": ["Al 0.61 1.61 0.72 0.00", "S -0.72 -1.36 -0.75 0.73", "O -0.89 -1.28 0.82 0.16", "O 1.62 0.30 0.93 0.00", "O -0.50 1.44 -0.52 0.03", "O 1.32 3.34 0.90 0.00", "O -0.35 2.35 2.21 0.00"]}, "spin_on_all_atoms_by_element": {"HSE06": {"Al": 0.0, "O": 0.27, "S": 0.73, "Si": 0.0}, "DD-PBE0": {"Al": 0.0, "O": 0.25, "S": 0.75, "Si": 0.0}, "r²SCAN": {"Al": 0.0, "O": 0.29, "S": 0.71, "Si": 0.0}, "PBEsol": {"Al": 0.0, "O": 0.32, "S": 0.67, "Si": 0.01}}, "isotopes": {"³³S": {"I": "3/2", "γ/2π_MHz/T": 3.272, "Q_barn": -0.0678, "natural_abundance_percent": 0.76, "tests_on_radicals": {"with s-like spin": {"all_electron_a_in_HSE06_MHz": 230, "VASP's_error_percent": {"HSE06": 1, "r²SCAN": -3, "PBEsol": 3}}, "with pure p spin": {"all_electron_a_in_HSE06_MHz": 34.3, "VASP's_error_percent": {"HSE06": -1, "r²SCAN": -18, "PBEsol": 18}}, "VASP's_error_in_b_in_HSE06_percent": 0}}, "²⁷Al": {"I": "5/2", "γ/2π_MHz/T": 11.103, "Q_barn": 0.1466, "natural_abundance_percent": 100.0, "tests_on_radicals": {"with s-like spin": {"all_electron_a_in_HSE06_MHz": 640, "VASP's_error_percent": {"HSE06": -1, "r²SCAN": -5, "PBEsol": 0}}, "with pure p spin": {"all_electron_a_in_HSE06_MHz": -118, "VASP's_error_percent": {"HSE06": 4, "r²SCAN": 11, "PBEsol": -4}}, "VASP's_error_in_b_in_HSE06_percent": 0}}, "¹⁷O": {"I": "5/2", "γ/2π_MHz/T": -5.774, "Q_barn": -0.0256, "natural_abundance_percent": 0.038, "tests_on_radicals": {"with s-like spin": {"all_electron_a_in_HSE06_MHz": -275, "VASP's_error_percent": {"HSE06": 3, "r²SCAN": 15, "PBEsol": 6}}, "with pure p spin": {"all_electron_a_in_HSE06_MHz": -58.8, "VASP's_error_percent": {"HSE06": 5, "r²SCAN": 69, "PBEsol": 19}}, "VASP's_error_in_b_in_HSE06_percent": 2}}, "²⁹Si": {"I": "1/2", "γ/2π_MHz/T": -8.465, "natural_abundance_percent": 4.6832, "tests_on_radicals": {"with s-like spin": {"all_electron_a_in_HSE06_MHz": -416, "VASP's_error_percent": {"HSE06": 1, "r²SCAN": -5, "PBEsol": 2}}, "with pure p spin": {"all_electron_a_in_HSE06_MHz": -145, "VASP's_error_percent": {"HSE06": 3, "r²SCAN": -15, "PBEsol": 8}}, "VASP's_error_in_b_in_HSE06_percent": -1}}}, "about_the_shells": "No symmetry was imposed on the runs. The approximate point group has those of the crystal's operations that keep the nearby atoms within 0.07 Å (0.2 Å in a flexible network, if its bonds match), and the main spins and their couplings within 15%, in HSE06 or on a mesh if one was run. Spins and tensors are averaged over it, since the supercell and its k-point often have less symmetry than the defect. Where they split like nuclei by more than that, the group found is too low. A shell is the nuclei of one element that lie about as far from the defect's middle and whose principal values match within about 5% of the largest, by symmetry or by chance. Its values are their mean, and its place, neighbours and axis are those of one of them. Only the defect's own atoms, those with the most spin and the most strongly coupled are given, and none that lies nearly as close to the defect's image in the next cell. The values are for one frozen structure, whose spin can be gathered on fewer atoms than ESR finds. A real centre that hops or tunnels between like distortions shows their average, and one on another of the host's sites may differ.", "approximate_point_group": "C1", "shells": [{"nucleus": "³³S", "count": 1, "role": "the defect's own and the one with the most spin in HSE06", "place_Å": "-0.72 -1.36 -0.75", "neighbours": "1 O at 1.58 Å and 1 Si at 2.35 Å", "spin_on_each_atom": {"HSE06": 0.727, "DD-PBE0": 0.754, "r²SCAN": 0.706, "PBEsol": 0.667}, "spin_in_its_sphere_in_HSE06": {"s": 0.018, "p": 0.466, "d": 0.006}, "isotropic_a_MHz": {"HSE06": 35.2, "DD-PBE0": 49.4, "r²SCAN": 72.9, "PBEsol": 22.1}, "axial_b_MHz": {"HSE06": 80.7, "DD-PBE0": 83.7, "r²SCAN": 78.4, "PBEsol": 73.4}, "principal_values_in_HSE06_MHz": [197, -48.5, -42.3], "axis_of_b_in_HSE06": "0.52 0.86 0.02", "quadrupole_coupling_eQVzz/h_MHz": {"HSE06": -36.7, "DD-PBE0": -36.3, "r²SCAN": -36.7, "PBEsol": -37.0}, "η_in_HSE06": 0.99}, {"nucleus": "²⁷Al", "count": 1, "role": "the defect's own", "place_Å": "0.61 1.61 0.72", "from_the_nearest_atom_with_the_most_spin_Å": 3.57, "neighbours": "4 O at 1.66 to 1.92 Å and 1 Si at 2.62 Å", "spin_on_each_atom": {"HSE06": 0.0, "DD-PBE0": 0.0, "r²SCAN": 0.001, "PBEsol": 0.001}, "isotropic_a_MHz": {"HSE06": -1.25, "DD-PBE0": -1.23, "r²SCAN": -1.54, "PBEsol": -1.41}, "axial_b_MHz": {"HSE06": 0.5, "DD-PBE0": 0.5, "r²SCAN": 0.5, "PBEsol": 0.49}, "principal_values_in_HSE06_MHz": [-1.85, -1.64, -0.26], "axis_of_b_in_HSE06": "0.34 0.87 0.36", "quadrupole_coupling_eQVzz/h_MHz": {"HSE06": 18.9, "DD-PBE0": 19.3, "r²SCAN": 18.1, "PBEsol": 18.3}, "η_in_HSE06": 0.98}, {"nucleus": "¹⁷O", "count": 1, "place_Å": "-0.89 -1.28 0.82", "from_the_nearest_atom_with_the_most_spin_Å": 1.58, "neighbours": "1 S at 1.58 Å and 1 Si at 1.74 Å", "spin_on_each_atom": {"HSE06": 0.165, "DD-PBE0": 0.156, "r²SCAN": 0.17, "PBEsol": 0.173}, "spin_in_its_sphere_in_HSE06": {"s": 0.004, "p": 0.138}, "isotropic_a_MHz": {"HSE06": -20.8, "DD-PBE0": -27.3, "r²SCAN": -29.9, "PBEsol": -9.61}, "core's_part_of_a_in_HSE06_MHz": 24.8, "axial_b_MHz": {"HSE06": -30.2, "DD-PBE0": -29.2, "r²SCAN": -29.8, "PBEsol": -30.1}, "principal_values_in_HSE06_MHz": [-81.1, 9.82, 8.97], "axis_of_b_in_HSE06": "0.48 0.87 0.03", "quadrupole_coupling_eQVzz/h_MHz": {"HSE06": -9.82, "DD-PBE0": -10.1, "r²SCAN": -9.75, "PBEsol": -9.18}, "η_in_HSE06": 0.17}, {"nucleus": "¹⁷O", "count": 1, "place_Å": "-0.50 1.44 -0.52", "from_the_nearest_atom_with_the_most_spin_Å": 2.82, "neighbours": "1 Si at 1.61 Å and 1 Al at 1.68 Å", "spin_on_each_atom": {"HSE06": 0.034, "DD-PBE0": 0.03, "r²SCAN": 0.041, "PBEsol": 0.046}, "spin_in_its_sphere_in_HSE06": {"s": 0.002, "p": 0.024}, "isotropic_a_MHz": {"HSE06": -13.4, "DD-PBE0": -14.1, "r²SCAN": -16.3, "PBEsol": -12.1}, "core's_part_of_a_in_HSE06_MHz": 3.95, "axial_b_MHz": {"HSE06": -5.25, "DD-PBE0": -4.59, "r²SCAN": -6.38, "PBEsol": -6.78}, "principal_values_in_HSE06_MHz": [-23.9, -8.18, -8.09], "axis_of_b_in_HSE06": "-0.17 0.95 0.28", "quadrupole_coupling_eQVzz/h_MHz": {"HSE06": -4.15, "DD-PBE0": -4.26, "r²SCAN": -3.82, "PBEsol": -3.8}, "η_in_HSE06": 0.29}, {"nucleus": "¹⁷O", "count": 1, "place_Å": "-2.93 -3.15 -0.61", "from_the_nearest_atom_with_the_most_spin_Å": 2.85, "neighbours": "2 Si at 1.62 to 1.63 Å", "spin_on_each_atom": {"HSE06": 0.029, "DD-PBE0": 0.026, "r²SCAN": 0.033, "PBEsol": 0.037}, "spin_in_its_sphere_in_HSE06": {"s": 0.002, "p": 0.019}, "isotropic_a_MHz": {"HSE06": -12.8, "DD-PBE0": -13.5, "r²SCAN": -15.1, "PBEsol": -11.6}, "core's_part_of_a_in_HSE06_MHz": 3.14, "axial_b_MHz": {"HSE06": -4.3, "DD-PBE0": -3.87, "r²SCAN": -5.1, "PBEsol": -5.33}, "principal_values_in_HSE06_MHz": [-21.4, -8.58, -8.5], "axis_of_b_in_HSE06": "0.85 0.49 -0.17", "quadrupole_coupling_eQVzz/h_MHz": {"HSE06": -5.24, "DD-PBE0": -5.35, "r²SCAN": -4.97, "PBEsol": -4.89}, "η_in_HSE06": 0.29}, {"nucleus": "²⁹Si", "count": 1, "place_Å": "1.10 -2.58 -1.59", "from_the_nearest_atom_with_the_most_spin_Å": 2.35, "neighbours": "3 O at 1.58 to 1.59 Å and 1 S at 2.35 Å", "spin_on_each_atom": {"HSE06": 0.0, "DD-PBE0": -0.001, "r²SCAN": -0.003, "PBEsol": 0.003}, "spin_in_its_sphere_in_HSE06": {"s": -0.002, "p": -0.004}, "isotropic_a_MHz": {"HSE06": 19.4, "DD-PBE0": 20.5, "r²SCAN": 23.1, "PBEsol": 18.5}, "axial_b_MHz": {"HSE06": 0.72, "DD-PBE0": 0.84, "r²SCAN": 0.95, "PBEsol": 0.57}, "principal_values_in_HSE06_MHz": [20.9, 19.0, 18.4], "axis_of_b_in_HSE06": "-0.59 0.66 0.47"}, {"nucleus": "¹⁷O", "count": 1, "place_Å": "0.33 -3.70 -2.41", "from_the_nearest_atom_with_the_most_spin_Å": 3.05, "neighbours": "2 Si at 1.59 to 1.64 Å", "spin_on_each_atom": {"HSE06": 0.013, "DD-PBE0": 0.011, "r²SCAN": 0.015, "PBEsol": 0.017}, "spin_in_its_sphere_in_HSE06": {"s": 0.001, "p": 0.008}, "isotropic_a_MHz": {"HSE06": -7.54, "DD-PBE0": -7.3, "r²SCAN": -8.71, "PBEsol": -8.0}, "core's_part_of_a_in_HSE06_MHz": 1.25, "axial_b_MHz": {"HSE06": -1.99, "DD-PBE0": -1.77, "r²SCAN": -2.38, "PBEsol": -2.5}, "principal_values_in_HSE06_MHz": [-11.5, -5.6, -5.5], "axis_of_b_in_HSE06": "0.72 -0.42 -0.55", "quadrupole_coupling_eQVzz/h_MHz": {"HSE06": -5.86, "DD-PBE0": -5.98, "r²SCAN": -5.58, "PBEsol": -5.5}, "η_in_HSE06": 0.25}, {"nucleus": "¹⁷O", "count": 1, "place_Å": "-2.78 -2.02 2.50", "from_the_nearest_atom_with_the_most_spin_Å": 3.9, "neighbours": "2 Si at 1.59 to 1.64 Å", "spin_on_each_atom": {"HSE06": 0.003, "DD-PBE0": 0.003, "r²SCAN": 0.004, "PBEsol": 0.005}, "spin_in_its_sphere_in_HSE06": {"p": 0.003}, "isotropic_a_MHz": {"HSE06": -3.28, "DD-PBE0": -2.81, "r²SCAN": -4.03, "PBEsol": -4.21}, "core's_part_of_a_in_HSE06_MHz": 0.37, "axial_b_MHz": {"HSE06": -0.7, "DD-PBE0": -0.59, "r²SCAN": -0.84, "PBEsol": -0.98}, "principal_values_in_HSE06_MHz": [-4.68, -2.63, -2.53], "axis_of_b_in_HSE06": "-0.67 0.15 0.72", "quadrupole_coupling_eQVzz/h_MHz": {"HSE06": -5.7, "DD-PBE0": -5.79, "r²SCAN": -5.46, "PBEsol": -5.42}, "η_in_HSE06": 0.21}], "agreement_between_methods": {"about": "Each is against HSE06. The overlap is 1 − Σ|s − s′|/Σ(|s| + |s′|) over all atoms, and is 1 where their spins are the same. The counts and the mean are over the shells above that have a principal value of 5 MHz or more in HSE06, and the mean is of the changes' sizes, in the principal value whose axis lies nearest to that of HSE06's largest.", "DD-PBE0": {"overlap_of_the_atoms'_spins": 0.97, "shells_with_the_same_sign_of_a": "6 of 6", "same_strongest_shell": true, "mean_change_in_the_largest_principal_value_percent": 5}, "r²SCAN": {"overlap_of_the_atoms'_spins": 0.98, "shells_with_the_same_sign_of_a": "6 of 6", "same_strongest_shell": true, "mean_change_in_the_largest_principal_value_percent": 17}, "PBEsol": {"overlap_of_the_atoms'_spins": 0.94, "shells_with_the_same_sign_of_a": "6 of 6", "same_strongest_shell": true, "mean_change_in_the_largest_principal_value_percent": 10}}, "host_crystal": {"space_group": "P3_221", "primitive_cell_Å": ["4.9192 0.0000 0.0000", "-2.4596 4.2602 0.0000", "0.0000 0.0000 5.4160"], "supercell_matrix": [[-2, 1, 0], [-2, -3, 0], [2, 1, 2]], "nearest_image_Å": 13}, "run_times": ["a rough start in PBEsol or PBEsol+U, an HSE06 relaxation, and the couplings in HSE06 and then in the three other methods, in VASP (144 atoms): 3,561 s on 16 vCPUs (AMD EPYC)."]}